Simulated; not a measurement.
{"formula": "K2SrGeCl6", "space_group": "R3", "property": "relaxed structure and formation energy", "method": {"name": "r²SCAN+rVV10", "program": "dft"}, "notes": ["A learned potential took the relaxation's first steps, and DFT finished it. No distortion of lower symmetry was looked for, except any that an order of spins or orbitals brings, so the crystal may be unstable against one.", "The hull is built from a list of measured and predicted phases of these elements, in the same method. Most of those were relaxed by a learned potential and then loosely by DFT, which in a few left the potential's cell as it was.", "A label such as K1 counts that element's sites, in the structure's order.", "Our list of phases has no other structure of this formula, so none was compared.", "The gap of a halide in r²SCAN+rVV10 is typically 25 to 35% too narrow, by our tests."], "structure": {"cell": {"a": 7.511, "c": 18.369}, "sites": [["K", "3a", 0, 0, 0], ["K", "3a", 0, 0, 0.4995], ["Sr", "3a", 0, 0, 0.2235], ["Ge", "3a", 0, 0, 0.7206], ["Cl", "9b", 0.0688, 0.3362, 0.795], ["Cl", "9b", 0.0828, 0.72, 0.3004]], "relaxed_in": "r²SCAN+rVV10", "before_relaxation": {"source": "a calculated one from the Alexandria database", "space_group": "R3", "cell": {"a": 7.578, "c": 19.077}, "sites": [["K", "3a", 0, 0, 0], ["K", "3a", 0, 0, 0.4989], ["Sr", "3a", 0, 0, 0.219], ["Ge", "3a", 0, 0, 0.7167], ["Cl", "9b", 0.0713, 0.3338, 0.7915], ["Cl", "9b", 0.0838, 0.7239, 0.2969]]}}, "values": {"formation_energy_eV_per_atom": -2.039, "energy_above_hull_meV_per_atom": 76, "cohesive_energy_eV_per_atom": 3.61, "band_gap_eV": 4.27, "gap_is_direct": false, "least_direct_gap_eV": 4.3, "density_g_per_cm3": 2.5, "volume_Å3_per_atom": 29.92, "magnetic_order": "none", "dimensions_of_bonding": 3, "is_polar": true, "nearest_neighbours_Å": {"Ge–Cl": 2.65, "Sr–Cl": 2.85, "K–Cl": 3.08}, "neighbours": {"K1": "6 Cl (3 at 3.08 and 3 at 3.28 Å)", "K2": "6 Cl (3 at 3.09 and 3 at 3.25 Å)", "Sr": "6 Cl (3 at 2.85 and 3 at 2.87 Å) [SrCl₆ octahedron, angles 87 to 98°]", "Ge": "6 Cl (3 at 2.65 and 3 at 2.68 Å) [GeCl₆ octahedron, angles 87 to 96°]", "Cl1": "1 Ge at 2.68 Å, 1 Sr at 2.87 Å and 2 K at 3.09 and 3.28 Å", "Cl2": "1 Ge at 2.65 Å, 1 Sr at 2.85 Å and 2 K at 3.08 and 3.25 Å"}, "lowest_mixture_of_other_formulas": [{"formula": "KGeCl3", "space_group": "P2_1/m", "share_of_atoms": 0.5, "formation_energy_eV_per_atom": -1.544, "structure_is_by_analogy": true}, {"formula": "KSr2Cl5", "space_group": "P2_1/c", "share_of_atoms": 0.4, "formation_energy_eV_per_atom": -2.785, "structure_is_from": "the Materials Project"}, {"formula": "KCl", "space_group": "Fm-3m", "share_of_atoms": 0.1, "formation_energy_eV_per_atom": -2.288, "structure_is_from": "the Materials Project"}], "energy_above_that_mixture_meV_per_atom": 76}, "notes_on_the_results": {"notes": ["Through its 6 Cl, Sr shares corners with 6 Ge. Through its 6 Cl, Ge shares corners with 6 Sr. That count leaves out K.", "The formation energy is relative to bcc K, fcc Sr (ferromagnetic in r²SCAN+rVV10, unlike the real metal; the moments lower that metal by about 8 meV per Sr atom), diamond Ge and Cl₂ molecules.", "No moments survive from a start with parallel spins.", "The band gap is indirect, from the zone-boundary point k = (0, 0, 1.5) to the zone-boundary point k = (0.5, 0, 0.5). The least direct gap lies at the zone-boundary point k = (0, 0, 1.5). Here k is in the reciprocal axes of the conventional cell."], "on_the_method": {"known_error": "On compounds with a large volume per atom in our tests, it missed measured formation enthalpies by 0.06 eV per atom and volumes by 1.7% on average. Its competing phases and elements may have used any of our builds. Put on one zero, their energies agreed within 0.13 meV per atom in nine of ten, but about one magnetic run in fifty ended in another state."}}, "run_times": {"relaxation_and_ground_state": ["The learned potential PET-MAD, first guess at the structure, which DFT may not use (10 atoms): 8 s on 4 vCPUs (AMD EPYC).", "r²SCAN+rVV10 single point, 2 runs (10 atoms): 21 s (3×3×3 k-mesh, spin-polarised) and 30 s (5×5×5 k-mesh) on 4 vCPUs (Intel Xeon).", "r²SCAN+rVV10 relaxation (10 atoms, 3×3×3 k-mesh, 7 steps): 12 s on 4 vCPUs (AMD EPYC).", "r²SCAN+rVV10 single point with band energies, 2 runs (10 atoms, 3×3×3 k-mesh): 12 s (bands at 10 k-points) and 26 s (bands at 42 k-points) on 4 vCPUs (Intel Xeon).", "Together these used 7.3 vCPU-minutes."]}}